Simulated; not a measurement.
{"material": "amorphous SiO₂/largely crystalline HfO₂ with an oxide layer of Ca, at 3.6×10¹⁴ cations/cm²", "family": "thinner and thicker dipole layers between amorphous silica and largely crystalline hafnia", "design": {"dopant": "Ca", "codopant": null, "share": 50, "cations": 4}, "added_cations_1e14_per_cm2": {"Ca": 3.63}, "method": "Learned potentials made this structure. NEP89 quenched the two films, and PET-MAD relaxed them, and then, with every mass set to 25 u, melted the middle of the stack at 5000 K, held it at 3200 K for 4.5 ps, cooled it to 1400 K in 9 ps and then to 100 K, and relaxed it. r²SCAN at 500 eV (PAW, Γ point, dipole correction) then relaxed it for up to 12 steps, towards 0.12 eV/Å. Atoms tagged 0 stayed where the potentials put them, and those tagged 2 moved as one body. The undoped stacks' and crystalline oxides' values were calculated beforehand in the DFT code, with the same PAW files. A threshold shift is the vacuum step of a blank, which is the same stack with a layer of HfO₂, less this stack's. The blank's layer has as many cations as this one. What HSE06 adds to the blank is taken from a blank with eight. No cell was tested for whether bonds still join the silica to the hafnia.", "check_against_measurements": "At this dose the method failed its check. With La, Al and Y, mean shifts from the blank were 0.165 V off, where predicting no shift gives 0.166, though the three came out in the measured order. From the stack with no layer, which wasn't the check's zero, they were 0.05 V off. The measured values were interpolated or scaled from other doses, and the other elements and quantities are unchecked at this one. No measured shift was compared for Ca.", "limits": "There is no silicon channel, gate metal or fixed charge, and the layer was put at the interface by hand. The potentials have no explicit long-range electrostatics. PET-MAD's energies favour large dipoles more than r²SCAN's do, so it probably exaggerates differences between layers. The slab's free faces can set its gap. The melt's height is fixed by an assumed volume for each oxide, which the added thickness mostly repeats.", "note": "This is one small glass. Its step scatters from glass to glass by 0.6 to 1.2 V, depending on the layer, so only the mean of many is a prediction. A state's shares are as the DFT code divides it among the atoms, and another division would give other shares.", "zero_of_the_shifts": "The blank only adds HfO₂ to HfO₂, which should shift nothing, yet its vacuum step lies 0.21 ± 0.05 V from that of the stack with no layer, for an unknown cause. So the zero of these shifts is unsure by about that much, and those from the blank were mostly more negative than the measured ones.", "threshold_shift_of_all_cells_V": {"mean": -0.455, "standard_error": 0.08, "cells": 128, "mean_from_the_stack_with_no_layer": -0.241}, "r2SCAN": {"vacuum_step_hafnia_less_silica_eV": -1.337, "slab_gap_eV": 3.924, "highest_filled_state_shares": {"O": 0.95, "Si": 0.03, "Hf": 0.01, "Ca": 0.01}, "lowest_empty_state_shares": {"O": 0.4, "Si": 0.01, "Hf": 0.6, "Ca": 0.0}, "threshold_shift_V": -0.054, "largest_force_left_eV_per_angstrom": 0.429, "dopants": {"Ca": {"effective_coordination_number": 4.76, "oxygen_bond_angstrom": 2.348, "share_of_its_oxygens_on_Si": 0.52, "share_of_its_oxygens_on_Hf": 0.86}}, "Si_O_Si_bridges": 38, "oxygens_on_one_Si": 19, "O_O_bonds": 0}, "structure_from_the_learned_potentials": {"cell_angstrom": [10.5, 10.5, 28.0], "elements": "O O O O O O O O O O Si O O Si O Si O Si Si Si O O Si O Si Si O O O O O O O O O Si Si Si Si O O O O Si Si Si Si O O O O O O Si O Si Si Si O Si Si O O O Si O O O O O O O O O Hf O O Hf O O O O Hf Hf O Hf Hf O O O O O O O Hf Hf Hf O O O Hf O O O O Hf O O O O O Hf Hf O O O O Hf O O O Hf Hf O O Hf Hf O O O Hf O Hf O O Hf Hf O Hf O Hf O O O Ca Ca Ca O O O Ca O", "tags": "11111101011001100110110011000111111010000000110010101101010001010100000021221212222211112112111112211221111222121222221121212211222221111121221111111111", "positions_angstrom": [[8.515, 7.041, 10.919], [4.835, 7.543, 15.22], [9.435, 10.293, 11.092], [1.324, 0.41, 10.13], [9.702, 4.756, 11.299], [9.041, 5.097, 14.172], [4.453, 9.65, 6.994], [7.469, 9.206, 12.253], [8.537, 1.467, 6.546], [3.694, 2.156, 16.225], [1.64, 6.04, 14.373], [7.376, 3.233, 5.232], [0.946, 4.693, 7.234], [5.87, 9.298, 11.562], [5.733, 0.185, 10.819], [6.876, 3.673, 9.156], [5.668, 2.308, 6.758], [6.376, 1.55, 13.725], [1.613, 1.958, 10.508], [7.638, 4.477, 6.274], [7.43, 4.761, 10.175], [6.971, 2.121, 9.638], [7.037, 1.801, 6.018], [3.736, 7.984, 9.053], [1.876, 3.636, 19.155], [10.372, 10.292, 9.765], [4.227, 7.091, 6.646], [0.634, 2.072, 6.826], [2.06, 8.692, 7.128], [7.048, 0.709, 14.917], [4.33, 5.091, 13.547], [4.262, 6.311, 11.068], [9.516, 10.303, 13.784], [3.099, 1.995, 11.247], [8.324, 4.747, 17.288], [10.15, 5.696, 7.258], [9.248, 6.59, 14.758], [1.544, 3.213, 7.564], [5.978, 0.838, 9.405], [6.539, 0.26, 5.641], [0.088, 8.867, 8.96], [5.784, 6.479, 8.623], [7.687, 3.846, 7.772], [4.573, 2.698, 7.883], [7.921, 7.499, 12.345], [4.894, 7.131, 9.832], [0.469, 8.68, 7.378], [9.09, 5.178, 6.133], [2.527, 7.265, 13.781], [5.279, 3.87, 8.798], [6.612, 6.815, 12.908], [10.352, 9.984, 6.602], [2.47, 5.295, 15.568], [8.625, 0.043, 12.482], [9.738, 0.863, 8.733], [3.331, 1.392, 12.869], [5.798, 6.813, 7.016], [8.85, 5.581, 10.244], [4.536, 1.378, 8.839], [9.944, 0.983, 7.132], [3.575, 8.362, 7.464], [9.039, 7.614, 13.489], [6.461, 5.6, 6.187], [5.992, 8.174, 10.433], [6.073, 9.755, 6.857], [4.82, 8.958, 12.672], [9.519, 5.755, 8.751], [6.605, 8.215, 6.705], [3.15, 3.108, 7.223], [6.627, 10.364, 8.273], [1.504, 2.949, 9.151], [10.481, 7.232, 6.861], [4.801, 1.33, 20.95], [2.102, 8.212, 16.889], [1.298, 8.051, 22.34], [1.296, 9.305, 20.757], [8.309, 9.911, 16.677], [6.547, 5.467, 21.239], [4.744, 4.96, 16.634], [1.301, 6.58, 20.952], [6.547, 4.092, 22.71], [8.294, 9.307, 20.757], [10.048, 5.468, 21.24], [4.8, 2.8, 22.341], [2.942, 2.457, 19.029], [10.193, 3.744, 12.949], [9.075, 3.535, 18.593], [6.628, 5.474, 19.133], [8.298, 6.583, 20.95], [0.536, 3.319, 18.359], [3.054, 2.815, 13.615], [1.301, 4.054, 20.76], [4.962, 10.013, 17.096], [4.389, 7.125, 18.264], [4.606, 7.014, 13.253], [1.064, 9.447, 18.148], [9.299, 0.828, 15.686], [3.05, 1.652, 22.767], [3.048, 4.093, 22.718], [9.8, 8.189, 18.342], [8.339, 9.752, 18.611], [10.043, 1.653, 22.767], [3.05, 6.904, 22.768], [5.61, 2.744, 18.241], [0.63, 2.533, 11.647], [8.415, 6.607, 18.115], [1.27, 4.95, 13.238], [6.548, 9.344, 22.715], [8.298, 1.335, 20.941], [4.798, 6.582, 20.948], [3.048, 10.227, 18.924], [10.046, 0.217, 21.24], [4.23, 1.342, 17.869], [6.547, 6.901, 22.766], [10.048, 6.903, 22.766], [4.804, 9.306, 20.755], [4.795, 4.055, 20.759], [3.048, 0.218, 21.24], [8.361, 7.019, 16.031], [0.509, 10.45, 16.464], [1.297, 1.33, 20.957], [3.544, 6.847, 16.528], [4.8, 8.051, 22.339], [10.086, 0.166, 19.123], [3.048, 9.344, 22.708], [8.298, 2.801, 22.336], [4.166, 3.72, 15.055], [6.039, 3.045, 14.328], [8.298, 4.059, 20.754], [6.553, 1.65, 22.764], [8.297, 8.052, 22.341], [10.046, 4.095, 22.711], [6.55, 0.215, 21.239], [2.395, 0.206, 13.271], [2.855, 4.978, 19.055], [4.971, 4.546, 18.586], [5.099, 8.928, 18.72], [9.559, 2.496, 14.402], [1.298, 2.803, 22.344], [9.763, 5.453, 19.181], [3.049, 5.465, 21.244], [10.043, 9.344, 22.712], [7.001, 8.109, 18.355], [8.765, 2.157, 17.136], [3.151, 4.361, 11.847], [6.527, 9.091, 15.65], [1.365, 9.299, 14.539], [6.505, 0.031, 19.182], [4.951, 1.101, 13.09], [0.35, 6.79, 15.04], [7.879, 3.662, 15.488], [7.588, 1.317, 12.538]]}, "structure_after_r2SCAN": {"cell_angstrom": [10.5, 10.5, 28.0], "elements": "O O O O O O O O O O Si O O Si O Si O Si Si Si O O Si O Si Si O O O O O O O O O Si Si Si Si O O O O Si Si Si Si O O O O O O Si O Si Si Si O Si Si O O O Si O O O O O O O O O Hf O O Hf O O O O Hf Hf O Hf Hf O O O O O O O Hf Hf Hf O O O Hf O O O O Hf O O O O O Hf Hf O O O O Hf O O O Hf Hf O O Hf Hf O O O Hf O Hf O O Hf Hf O Hf O Hf O O O Ca Ca Ca O O O Ca O", "tags": "11111101011001100110110011000111111010000000110010101101010001010100000021221212222211112112111112211221111222121222221121212211222221111121221111111111", "positions_angstrom": [[8.661, 7.025, 10.877], [5.14, 7.415, 15.13], [9.546, 10.272, 11.059], [1.422, 0.393, 10.016], [9.822, 4.713, 11.25], [9.258, 5.006, 14.085], [4.453, 9.65, 6.994], [7.658, 9.17, 12.234], [8.537, 1.467, 6.546], [4.298, 1.862, 15.964], [2.018, 5.932, 14.335], [7.376, 3.233, 5.232], [0.946, 4.693, 7.234], [6.028, 9.255, 11.585], [5.85, 0.119, 10.806], [6.876, 3.673, 9.156], [5.668, 2.308, 6.758], [6.511, 1.477, 13.56], [1.645, 1.935, 10.457], [7.638, 4.477, 6.274], [7.469, 4.746, 10.181], [6.961, 2.125, 9.628], [7.037, 1.801, 6.018], [3.736, 7.984, 9.053], [2.898, 3.641, 18.838], [10.439, 10.297, 9.732], [4.227, 7.091, 6.646], [0.634, 2.072, 6.826], [2.06, 8.692, 7.128], [6.785, 0.317, 14.57], [4.733, 4.907, 13.33], [4.366, 6.333, 11.057], [9.68, 10.347, 13.711], [3.129, 2.071, 11.154], [9.366, 4.632, 17.013], [10.15, 5.696, 7.258], [9.627, 6.47, 14.654], [1.544, 3.213, 7.564], [5.978, 0.838, 9.405], [6.539, 0.26, 5.641], [0.088, 8.867, 8.96], [5.784, 6.479, 8.623], [7.687, 3.846, 7.772], [4.573, 2.698, 7.883], [8.207, 7.504, 12.331], [4.938, 7.178, 9.816], [0.469, 8.68, 7.378], [9.09, 5.178, 6.133], [2.884, 7.14, 13.7], [5.279, 3.87, 8.798], [6.927, 6.813, 12.948], [10.352, 9.984, 6.602], [2.951, 5.158, 15.453], [8.776, 0.065, 12.444], [9.738, 0.863, 8.733], [3.458, 1.51, 12.744], [5.798, 6.813, 7.016], [8.913, 5.534, 10.246], [4.536, 1.378, 8.839], [9.944, 0.983, 7.132], [3.575, 8.362, 7.464], [9.377, 7.558, 13.43], [6.461, 5.6, 6.187], [6.08, 8.15, 10.431], [6.073, 9.755, 6.857], [5.01, 8.899, 12.735], [9.519, 5.755, 8.751], [6.605, 8.215, 6.705], [3.15, 3.108, 7.223], [6.627, 10.364, 8.273], [1.504, 2.949, 9.151], [10.481, 7.232, 6.861], [5.804, 1.295, 20.641], [2.911, 8.013, 16.94], [2.302, 8.016, 22.031], [2.299, 9.27, 20.447], [9.098, 9.985, 16.305], [7.551, 5.431, 20.93], [5.353, 4.731, 16.418], [2.304, 6.544, 20.643], [7.55, 4.057, 22.4], [9.298, 9.272, 20.448], [11.052, 5.433, 20.93], [5.804, 2.764, 22.032], [4.165, 2.641, 18.741], [10.442, 3.756, 12.906], [10.147, 3.452, 18.313], [7.617, 5.32, 18.813], [9.301, 6.547, 20.64], [1.615, 3.196, 18.031], [3.127, 2.866, 13.579], [2.305, 4.019, 20.451], [5.76, 9.796, 16.891], [5.433, 6.985, 18.031], [4.922, 6.85, 13.166], [2.011, 9.424, 18.055], [10.396, 0.724, 15.467], [4.053, 1.617, 22.458], [4.051, 4.058, 22.409], [10.681, 8.159, 18.08], [9.292, 9.735, 18.252], [11.047, 1.618, 22.458], [4.054, 6.868, 22.458], [6.665, 2.624, 17.643], [0.64, 2.405, 11.602], [9.337, 6.499, 17.92], [1.539, 4.938, 13.135], [7.551, 9.308, 22.406], [9.302, 1.3, 20.632], [5.802, 6.547, 20.639], [3.872, 10.368, 18.684], [11.049, 0.182, 20.931], [5.167, 1.188, 17.506], [7.55, 6.866, 22.457], [11.052, 6.868, 22.456], [5.808, 9.271, 20.446], [5.799, 4.019, 20.449], [4.051, 0.182, 20.93], [8.795, 6.989, 15.935], [1.558, 10.33, 16.274], [2.301, 1.295, 20.647], [4.179, 6.536, 16.602], [5.803, 8.016, 22.03], [11.026, 0.152, 18.85], [4.052, 9.309, 22.399], [9.302, 2.766, 22.027], [4.55, 3.582, 14.863], [6.443, 2.942, 14.303], [9.302, 4.024, 20.445], [7.556, 1.615, 22.455], [9.301, 8.017, 22.032], [11.05, 4.06, 22.402], [7.554, 0.179, 20.93], [2.68, 0.239, 13.216], [3.763, 5.068, 18.688], [5.919, 4.304, 18.3], [6.146, 8.761, 18.481], [10.095, 2.442, 14.367], [2.302, 2.768, 22.035], [10.818, 5.384, 18.889], [4.053, 5.43, 20.935], [11.047, 9.309, 22.403], [7.991, 8.039, 18.241], [9.753, 1.967, 17.025], [3.34, 4.381, 11.692], [7.289, 8.848, 15.331], [3.108, 9.274, 14.749], [7.469, -0.018, 18.873], [5.092, 1.416, 12.777], [0.703, 6.54, 15.064], [8.298, 3.287, 15.587], [7.781, 1.353, 12.442]]}, "run_times": ["melt and quench of 2 cells with the learned potential PET-MAD, 64 runs (152 atoms): 1,801 to 5,402 s each on 4 vCPUs (AMD EPYC, Intel Xeon).", "r²SCAN relaxation, 128 runs (152 atoms): 85 to 883 s each on 16 vCPUs (AMD EPYC, Intel Xeon).", "HSE06 single point, 4 runs (152 atoms): 352 to 643 s each on 16 vCPUs (AMD EPYC, Intel Xeon)."]}